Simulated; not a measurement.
{"formula": "Ba2ScIrO6", "space_group": "Fm-3m", "property": "magnetic ground state among collinear orders", "method": {"name": "r²SCAN", "program": "dft", "known_error": "On oxides and halides that come out as metals without a U in our tests, it told rightly whether a magnet has a net moment or is an antiferromagnet in 25 of 44, and gave moments to 32 of 38 that have no magnetic order. Its competing phases and elements may have used any of our builds. Put on one zero, their energies agreed within 0.13 meV per atom in nine of ten, but about one magnetic run in fifty ended in another state."}, "notes": ["The moments are spins alone, and a site's is that within a sphere whose radius is about 0.4 of its atom's shortest bond. That holds only a third to three quarters of a 4d or 5d ion's spin.", "The values with spin–orbit coupling rest on a further run, with no atom moved and the spins started along c. All the others leave it out.", "Without a U, r²SCAN can turn an insulating oxide or halide with moments into a metal.", "The magnetic orders were compared without spin–orbit coupling, which is strong on Ir, and can change which is lowest.", "r²SCAN can give a metal moments that are too large, or that the real one lacks, and can choose the wrong order."], "caution": "Some of these results are doubtful; see the notes after them.", "values": {"magnetic_order": "ferromagnetic", "kind_of_order_is_decided_in_this_method": true, "net_moment_μB_per_formula_unit": 2.0, "magnetisation_T": 0.17, "site_moments_μB": {"Ir": 0.82, "O": 0.13}, "spin_polarisation_at_fermi_level_percent": -100, "whole_band_gap_of_the_insulating_spin_eV": 3.02, "with_spin_orbit": {"sizes_of_spin_moments_μB": {"Ir": 0.71}, "net_spin_moment_μB_per_formula_unit": 1.72}, "without_it_on_the_same_k_points": {"sizes_of_spin_moments_μB": {"Ir": 0.82}, "net_spin_moment_μB_per_formula_unit": 2.0}, "list_of_orders": [{"order": "parallel spins", "energy_meV_per_magnetic_atom": 0}, {"order": "spins opposed in 1/4 of the Ir–Ir pairs at 5.76 Å", "energy_meV_per_magnetic_atom": 18.8}, {"order": "spins opposed in 1/3 of the Ir–Ir pairs at 5.76 Å", "energy_meV_per_magnetic_atom": 37}, {"order": "spins opposed in half of the Ir–Ir pairs at 5.76 Å", "energy_meV_per_magnetic_atom": 46}]}, "structure": {"cell": {"a": 8.145}, "sites": [["Ba", "8c", 0.25, 0.25, 0.25], ["Sc", "4a", 0, 0, 0], ["Ir", "4b", 0.5, 0.5, 0.5], ["O", "24e", 0.2577, 0, 0]], "relaxed_in": "r²SCAN", "starting_structure": "a guess, made by putting other elements into a known structure and scaling its cell"}, "ground_state": {"method": "r²SCAN", "program": "dft", "energy_above_hull_meV_per_atom": 0}, "notes_on_the_results": {"notes": ["By their coarse meshes of k-points, the list's energies can be several meV off.", "The polarisation is averaged over about 0.1 eV, and is negative since it favours the minority spin.", "The crystal's relaxation began in space group P2_1/c with 20 atoms in the primitive cell, and ended within 0.03 Å of the higher symmetry of space group Fm-3m.", "This is the lowest state found from nine collinear starts. The list's distances and energies, per Ir, are from rougher runs with fewer k-points, on the structure relaxed from parallel spins. With the two compared states relaxed and with the full k-points, the best other state of short period (spins opposed in 2/3 of the pairs at 5.76 Å) lies 28 meV per Ir higher. An order that turns over less often, as with two layers up and two down, or unevenly, as with one spin in four, lies closer to parallel spins, at +19.6 meV per Ir with the full k-points, but isn't counted as the best other state. The list leaves out further states, from +75 up.", "The Ir ions lie on a symmetry axis and, by a rough count from the net moment, may have their d level partly filled. Uniform strains that split it led to no clearly lower state, but no run started from a Jahn–Teller distortion that alternates from ion to ion. So r²SCAN could have missed a gap that needs such a distortion, or an order of the orbitals or charges.", "It is a half-metal, with its gap in the majority spin.", "By the formula's charges, its Ir has four 5d electrons, and in an octahedron spin–orbit coupling usually leaves such an ion with no moment (J = 0). So the real crystal may well have no moments on Ir, and no order of them. In our tests K₂OsBr₆ and Ba₂YIrO₆ kept their moments even with the coupling, though both are really non-magnetic (Warzanowski et al., doi:10.1103/PhysRevB.108.125120, 2023; and Hammerath et al., arXiv:1707.06027, 2017)."]}}